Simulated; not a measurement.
{"formula": "Y3CuSiS7", "space_group": "P6_3", "property": "Seebeck coefficient against doping and temperature", "of": {"carriers": "holes"}, "method": {"name": "Boltzmann equation at a constant relaxation time, on r²SCAN's bands with spin–orbit coupling", "program": "The DFT code and BoltzTraP2 26.3.1", "known_error": "In our only tests with gaps over 1 eV in r²SCAN, on three oxides and TiCoSb, whose gaps reach 2.2 eV, it fell short of all 14 measured coefficients, typically by a third. Our checks add no k-points between the lines that a note describes, so a value can occasionally be off by several times what they show, above all where many bands cross near an edge, as in a supercell."}, "notes": ["Each mass is that of one parabolic band with as many holes and the same conductivity or Seebeck coefficient.", "The values without an axis are for grains of all orientations side by side.", "While one sign of carrier conducts, the coefficient depends on how the relaxation time changes with energy, and not on its length. The second set of values has scattering in proportion to the density of states, which in doped crystals missed measurements by more, nearly always falling short, and sometimes had the wrong sign.", "The highest power factor is sought among the dopings of 10¹⁷ to 10²¹ per cm³ that give the coefficient the carriers' own sign, and leave the Fermi level within 0.5 eV of the gap.", "Doping only moves the Fermi level in the static crystal's bands, which is crude at 10²¹ per cm³. Phonon drag and polarons are left out, and whether the crystal can be so doped or so heated isn't calculated.", "The remaining notes are on the crystal's structure and ground state.", "r²SCAN puts Cu's and Ag's filled d levels too high, so such a compound's gap is typically 0.6 to 1.1 eV too narrow, and can close."], "values": {"net_doping_per_cm3": [1e+18, 1e+19, 1e+20, 1e+21], "seebeck_coefficient_microvolt_per_K": {"300 K": [580, 383, 197, 56], "600 K": [679, 481, 285, 106], "900 K": [732, 533, 336, 146]}, "seebeck_coefficient_with_scattering_by_density_of_states_microvolt_per_K": {"300 K": [503, 306, 123, -21], "600 K": [608, 410, 215, 36], "900 K": [670, 472, 274, 88]}, "seebeck_coefficient_by_axis_microvolt_per_K": {"a": {"300 K": [580, 383, 196, 47], "600 K": [672, 474, 278, 93], "900 K": [717, 519, 321, 126]}, "c": {"300 K": [583, 386, 202, 111], "600 K": [723, 525, 332, 167], "900 K": [797, 598, 402, 219]}}, "conductivity_over_relaxation_time_1e18_per_ohm_m_s": {"300 K": [0.017, 0.17, 1.6, 8.1], "600 K": [0.009, 0.09, 0.85, 5.7], "900 K": [0.0056, 0.056, 0.54, 4.1]}, "conductivity_over_relaxation_time_by_axis_1e18_per_ohm_m_s": {"a": {"300 K": [0.023, 0.23, 2.1, 11], "600 K": [0.012, 0.12, 1.1, 7.0], "900 K": [0.0069, 0.068, 0.66, 4.9]}, "c": {"300 K": [0.006, 0.06, 0.54, 3.3], "600 K": [0.0038, 0.038, 0.36, 3.0], "900 K": [0.003, 0.03, 0.3, 2.7]}}, "undoped_seebeck_coefficient_microvolt_per_K": {"900 K": -786}, "undoped_seebeck_coefficient_with_scattering_by_density_of_states_microvolt_per_K": {"900 K": -1053}, "undoped_seebeck_coefficient_by_axis_microvolt_per_K": {"a": {"900 K": -566}, "c": {"900 K": -1074}}, "undoped_conductivity_over_relaxation_time_1e18_per_ohm_m_s": {"900 K": 2.3e-05}, "undoped_conductivity_over_relaxation_time_by_axis_1e18_per_ohm_m_s": {"a": {"900 K": 2e-05}, "c": {"900 K": 3e-05}}, "undoped_carriers_of_each_sign_per_cm3": {"900 K": 760000000000000.0}, "fermi_level_below_the_valence_band_top_eV": {"300 K": [-0.11, -0.05, 0.02, 0.12], "600 K": [-0.3, -0.18, -0.06, 0.08], "900 K": [-0.52, -0.34, -0.16, 0.04]}, "conductivity_mass_in_electron_masses": {"300 K": [1.6, 1.6, 1.8, 3.5], "600 K": [3.1, 3.1, 3.3, 4.9], "900 K": [5.1, 5.1, 5.2, 6.8]}, "seebeck_mass_in_electron_masses": {"300 K": [2.0, 2.0, 2.0, 1.9], "600 K": [2.1, 2.1, 2.1, 1.9], "900 K": [2.1, 2.1, 2.1, 2.0]}, "highest_power_factor_over_relaxation_time_1e10_W_per_m_K2_s": {"300 K": 6.3, "600 K": 8.9, "900 K": 9.7}, "doping_at_that_power_factor_per_cm3": {"300 K": 2e+20, "600 K": 3e+20, "900 K": 6e+20}, "seebeck_coefficient_at_that_power_factor_microvolt_per_K": {"300 K": 166, "600 K": 186, "900 K": 192}, "gap_of_these_bands_eV": 2.05}, "structure": {"cell": {"a": 9.887, "c": 5.704}, "sites": [["Y", "6c", 0.1291, 0.3574, 0], ["Cu", "2a", 0, 0, 0.4558], ["Si", "2b", "1/3", "2/3", 0.5892], ["S", "2b", "1/3", "2/3", 0.2209], ["S", "6c", 0.0941, 0.2565, 0.4713], ["S", "6c", 0.1072, 0.5835, 0.7375]], "relaxed_in": "r²SCAN", "starting_structure": "a calculated one from the Materials Project"}, "ground_state": {"method": "r²SCAN", "program": "dft", "energy_above_hull_meV_per_atom": 0, "magnetic_order": "none"}, "notes_on_the_results": {"notes": ["The bands have a gap of 2.05 eV, against a gap of 2.06 eV without spin–orbit coupling.", "Within 0.3 eV of their top, the valence bands have maxima at a point near k = (0, 0, 0.29) (2 valleys, in one spin–orbit branch), at a point near k = (0, 0, 0.31) (2 valleys, in one spin–orbit branch, 0.03 eV lower), at A (one valley, 0.09 eV lower), at Γ (one valley, 0.12 eV lower) and further off at other points. Here k is in the reciprocal axes of the conventional cell. Valleys with a barrier of under 15 meV between them count as one. Where the coupling parts the spins, a valley that is named for a point may lie beside it. Where two bands cross, the interpolation can make the crossing look like a valley.", "The sums count the calculated bands' states within 1.2 eV of the band edges, with BoltzTraP2's limit on the Fermi function's argument (fd._FD_XMAX) set to 60. For the second set, our script finds the mean squared velocity at each energy in bins of 0.005 meV, on up to eight randomly shifted k-meshes.", "BoltzTraP2 interpolated the bands from 292 k-points that symmetry leaves distinct, and misses further points near the edges by about 3 meV. The crystal's lattice planes lie up to 8.6 Å apart, so each k-point near a band edge was put on a line of 16 across the zone, at right angles to those planes. As a check, the sums were repeated with lines of half as many, with other random shifts. That changes the given tables of Seebeck coefficients and conductivities by 2% or less, with a coefficient's size taken as at least 86 μV/K and at most 500.", "The undoped values hang on the gap, and the coefficient above all on the assumption that electrons and holes have the same relaxation time. At 900 K they hold only for a perfect crystal, since a real one's defects can outnumber so few carriers. At 300 and 600 K so few carriers cross the gap that they aren't given."]}, "run_times": {"this_property": ["r²SCAN+SOC single point with band energies, 2 runs (24 atoms, 36 k-points): 34 s (bands at 16 k-points) and 1.8 min (bands at 83 k-points) on 16 vCPUs (AMD EPYC).", "r²SCAN+SOC single point with band energies, 2 runs (24 atoms, 36 k-points): 5.6 min (bands at 119 k-points) and 12 min (bands at 120 k-points) on 16 vCPUs (Intel Xeon).", "BoltzTraP2, band interpolation and Boltzmann transport, 2 runs (24 atoms, 34 bands): 21 s (92 irreducible k-points) and 27 s (292 irreducible k-points) on 4 vCPUs (AMD EPYC).", "BoltzTraP2, band interpolation and search for valleys (24 atoms, 34 bands, 59 irreducible k-points): 3 s on 4 vCPUs (AMD EPYC).", "Together these used 5.4 vCPU-hours."]}}